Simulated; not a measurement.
{"formula": "Ca2Al2Sn2O9", "space_group": "Pbcn", "property": "elastic stiffness", "method": {"name": "r²SCAN, from the stresses under strains of about 1% with the atoms relaxed, at 0 K", "program": "dft", "known_error": "In our tests of r²SCAN on semiconductors and insulators without moments, the bulk modulus was typically 6% from the measured one (167 crystals), and the shear modulus 4%, mostly too high (57)."}, "notes": ["The constants are the independent ones, in Voigt's notation, with x along a and y in the plane of a and b.", "The first three moduli are a polycrystal's, as Hill's means of Reuss's and Voigt's bounds, and they give the sound speeds and the Debye temperature. The hydrostatic bulk modulus is a single crystal's, in the limit of zero pressure. The minimum conductivity is Cahill's estimate of what vibrations alone would carry in the same solid fully disordered, at high temperature, and isn't the crystal's.", "An elastically stable crystal can still have unstable vibrations.", "The values leave out spin–orbit coupling.", "The remaining notes are on the crystal's structure and ground state.", "The gap in r²SCAN is typically 20 to 30% too narrow, by our tests."], "values": {"bulk_modulus_GPa": 133, "shear_modulus_GPa": 67.4, "young_modulus_GPa": 173, "poisson_ratio": 0.28, "elastically_stable": true, "elastic_constants_GPa": {"C11": 215, "C12": 88.7, "C13": 107, "C22": 275, "C23": 80.1, "C33": 171, "C44": 53.5, "C55": 81.5, "C66": 88.8}, "density_g_per_cm3": 4.64, "hydrostatic_bulk_modulus_GPa": 131, "bulk_modulus_bounds_GPa": [131, 135], "shear_modulus_bounds_GPa": [64.3, 70.5], "universal_anisotropy_index": 0.51, "bulk_over_shear_modulus": 1.97, "young_moduli_along_x_y_z_GPa": [142, 228, 112], "linear_compressibilities_along_x_y_z_per_TPa": [2.04, 1.9, 3.69], "longitudinal_sound_speed_km_per_s": 6.93, "transverse_sound_speed_km_per_s": 3.81, "mean_sound_speed_km_per_s": 4.25, "debye_temperature_K": 548, "minimum_lattice_thermal_conductivity_W_per_m_K": 1.5}, "structure": {"cell": {"a": 8.995, "b": 5.5, "c": 14.914}, "sites": [["Ca", "8d", 0.0669, 0.1376, 0.1459], ["Al", "8d", 0.1568, 0.3093, 0.5286], ["Sn", "8d", 0.1554, 0.3661, 0.834], ["O", "4c", 0, 0.4732, 0.25], ["O", "8d", 0.0146, 0.2279, 0.9259], ["O", "8d", 0.1618, 0.3089, 0.4095], ["O", "8d", 0.1674, 0.0353, 0.7723], ["O", "8d", 0.2271, 0.4199, 0.0717]], "relaxed_in": "r²SCAN", "starting_structure": "a measured one from the Crystallography Open Database"}, "ground_state": {"method": "r²SCAN", "program": "dft", "energy_above_hull_meV_per_atom": 0, "magnetic_order": "none"}, "run_times": {"this_property": ["r²SCAN relaxation in a fixed cell for the elastic constants, 3 runs (60 atoms, 24 k-points): from 4 s (2 steps) to 5 s (5 steps) on one H100 GPU, summing to 14 s.", "r²SCAN relaxation in a fixed cell for the elastic constants, 3 runs (60 atoms, 24 k-points, 5 steps): 2.1 to 5.5 min each on 4 vCPUs, summing to 10 min.", "r²SCAN relaxation in a fixed cell for the elastic constants (60 atoms, 24 k-points, 5 steps): 31 s on 16 vCPUs (AMD EPYC).", "Together these used 48 vCPU-minutes and 14 s of an H100."]}}